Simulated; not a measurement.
{"formula": "MgZnSe2", "space_group": "Pmn2_1", "property": "point defect", "of": {"defect": "Zn on Mg's site"}, "method": {"name": "HSE06 supercell at one k-point, with the atoms held where r²SCAN+rVV10 left them after a search in PBEsol, and corrected for its size", "program": "VASP 6.6.1, with our DFT code for the band gap and the permittivities, and pydefect 0.10.1 for the correction", "known_error": "This sort of defect wasn't checked systematically, but donors' levels deeper than 0.1 eV were 0.3 eV from measured ones on average, and anion vacancies' 0.5 eV."}, "notes": ["Charges from +2 to −2 were calculated, in a supercell of 48 atoms whose images lie 10.0 Å apart. There, at one mean-value k-point, away from Γ, VASP relaxed 18 defect structures with PBEsol, and then, with r²SCAN+rVV10, the best at each charge that the defect held. A relaxation stops, often at its first step in the second functional, once it is predicted to gain under 4 meV more in the first or 8 meV in the second, and that gain is counted. One that runs out of steps may have up to 50 meV left. The size correction (after Kumagai and Oba) uses a static permittivity of 7.8 to 8.0 by axis.", "VASP then ran HSE06 on one of the defect's structures and on the perfect cell, with the atoms held. Those are the states that were stable in r²SCAN or might become so, and the hybrid hasn't tested any other charge. The valence-band top is the perfect cell's highest level, moved by r²SCAN's step from its k-point to the true top, and the gap of 3.0 eV is HSE06's by our DFT code.", "An electron that might trap itself beside it wasn't sought. Only the nearest neighbours are listed, so longer bonds may be left out.", "The remaining notes are on the crystal's structure and ground state.", "The gap in r²SCAN+rVV10 is typically 20 to 30% too narrow, by our tests."], "caution": "Some of these results are doubtful; see the notes after them.", "values": {"host_band_gap_eV": 2.98, "stable_charges": [0], "transition_levels": []}, "structure": {"cell": {"a": 4.08, "b": 8.203, "c": 5.783}, "sites": [["Mg", "2a", 0, 0.1315, 0], ["Zn", "2a", 0, 0.6188, 0.004], ["Se", "2a", 0, 0.3832, 0.264], ["Se", "2a", 0, 0.8679, 0.2374]], "relaxed_in": "r²SCAN+rVV10", "starting_structure": "a calculated one from the Alexandria database"}, "ground_state": {"method": "r²SCAN+rVV10", "program": "our DFT code", "energy_above_hull_meV_per_atom": 25, "magnetic_order": "none"}, "notes_on_the_results": {"notes": ["The defect is neutral at every Fermi level, with no level found in the gap. No positive state was found to be stable in the gap. No negative state was found to be stable in the gap.", "Counting from the valence-band top, the study from r²SCAN+rVV10's energies, in the same gap, has no level in the gap.", "At a charge of 0, it has 4 Se at 2.46 Å, where Mg had 4 Se at 2.55 Å.", "HSE06 often makes so wide a gap too narrow, by a few tenths of an eV or, in the widest, by over 2 eV, so levels may lie further from one edge or both than is given, and one just inside the true gap may be missed.", "Another form of this crystal is 1 meV per atom lower, so this one may be unstable to a distortion that this supercell can't hold."]}, "run_times": {"this_property": ["Our DFT code, r²SCAN single point, 2 runs (8 atoms): 10 s (48 k-points) and 13 s (210 k-points) on 4 vCPUs.", "Our DFT code, r²SCAN single point with band energies, 3 runs (8 atoms): from 6 s (48 k-points, bands at 4 k-points) to 13 s (48 k-points, bands at 87 k-points) on 4 vCPUs (AMD EPYC), summing to 26 s.", "Our DFT code, HSE06 single point (8 atoms, 64 k-points): 44 s on 16 vCPUs (Intel Xeon).", "Our DFT code, r²SCAN DFPT Γ-point phonons, permittivity and Born charges with their ground state (8 atoms, 80 k-points, 350-point k-mesh for the density and further k-points of its own for the field's response): 2.2 min on 4 vCPUs (AMD EPYC 9R45).", "pydefect, finite-size charge corrections, 19 runs: 2 to 3 s each on 4 vCPUs, summing to 41 s.", "Its runs, timed or not, include those on the perfect crystal, and the semilocal search for the defect's structures."]}}